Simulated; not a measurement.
{"formula": "InF3", "space_group": "R-3c", "property": "relaxed structure and formation energy", "method": {"name": "r²SCAN", "program": "dft", "known_error": "On oxides and halides in our tests, it missed measured formation enthalpies by 0.07 eV per atom and volumes by 1% on average. Its competing phases and elements may have used one too. Put on one zero, their energies agreed within 0.13 meV per atom in nine of ten, but about one magnetic run in fifty ended in another state."}, "notes": ["The hull is built from a list of measured and predicted phases of these elements, in the same method. Most of those were relaxed by a learned potential and then loosely by DFT, which in a few left the potential's cell as it was.", "The formation energy is relative to tetragonal In and F₂ molecules.", "The gap of a halide in r²SCAN is typically 25 to 35% too narrow, by our tests."], "structure": {"cell": {"a": 5.294, "c": 14.604}, "sites": [["In", "6b", 0, 0, 0], ["F", "18e", 0.3667, 0, 0.25]], "relaxed_in": "r²SCAN", "before_relaxation": {"source": "a measured one from the Crystallography Open Database", "space_group": "R-3c", "cell": {"a": 5.41, "c": 14.377}, "sites": [["In", "6b", 0, 0, 0], ["F", "18e", 0.3916, 0, 0.25]]}}, "values": {"formation_energy_eV_per_atom": -2.804, "energy_above_hull_meV_per_atom": 0, "cohesive_energy_eV_per_atom": 4.06, "band_gap_eV": 5.13, "gap_is_direct": false, "least_direct_gap_eV": 5.18, "density_g_per_cm3": 4.83, "volume_Å3_per_atom": 14.77, "magnetic_order": "none", "dimensions_of_bonding": 3, "is_polar": false, "nearest_neighbours_Å": {"In–F": 2.08}, "neighbours": {"In": "6 F at 2.08 Å [InF₆ octahedron]", "F": "2 In at 2.08 Å (140° apart)"}, "shortest_distances_of_other_pairs_Å": {"In–In": 3.91}, "lowest_mixture_of_other_formulas": [{"formula": "InF2", "space_group": "C2/c", "share_of_atoms": 0.75, "formation_energy_eV_per_atom": -2.498, "structure_is_from": "Alexandria"}, {"formula": "F2", "space_group": "C2/c", "share_of_atoms": 0.25, "formation_energy_eV_per_atom": -0.048, "structure_is_from": "the Materials Project"}], "energy_above_that_mixture_meV_per_atom": -919}, "measured": ["Measured at an unlisted temperature: a = 5.410 Å and c = 14.377 Å (Hoppe and Kissel, Journal of Fluorine Chemistry 24, 327, 1984; COD 1535574). The relaxed volume is 2.7% smaller. In the measured cell, the relaxed fractional coordinates put every atom within 0.14 Å of its measured place.", "Measured: band gap 8.2 eV.", "Measured: cohesive energy 4.31 eV per atom (heats of formation).", "Measured: density 4.39 g/cm³ (hexagonal, 298 K).", "Measured: formation enthalpy -1189.9 kJ/mol, or -3.0831 eV/atom (298 K).", "Measured: formation enthalpy -1189.9 kJ/mol (298 K).", "Measured: formation enthalpy -1189 kJ/mol.", "Measured: volume 15.19 Å³/atom (diffraction)."], "notes_on_the_results": {"notes": ["DFT reaches this structure both by itself and after a learned potential has taken the relaxation's first steps. No distortion of lower symmetry was looked for, except any that an order of spins or orbitals brings, so the crystal may be unstable against one.", "Through its 6 F, In shares corners with 6 In (In–F–In 140°).", "Another structure of this formula, one built by analogy with a form of AlF₃, in space group Cmcm, lies 12 meV per atom above the crystal.", "The relaxed crystal is itself among the listed phases, one from the Materials Project, and the Materials Project or the COD lists a sample in its space group.", "No moments survive from a start with parallel spins.", "The band gap is indirect, from the zone-boundary point k = (0, 0.5, 1) to Γ. The least direct gap lies at Γ. Here k is in the reciprocal axes of the conventional cell."]}, "run_times": {"relaxation_and_ground_state": ["r²SCAN single point, 3 runs (8 atoms): from 5 s (7×7×7 k-mesh) to 7 s (108 k-points, spin-polarised) on 4 vCPUs (AMD EPYC), summing to 18 s.", "r²SCAN relaxation, 2 runs (8 atoms, 6 steps): 8 s (108 k-points) and 8 s (4×4×4 k-mesh) on 4 vCPUs (AMD EPYC).", "r²SCAN single point with band energies, 2 runs (8 atoms, 108 k-points): 4 s (bands at 8 k-points) and 6 s (bands at 66 k-points) on 4 vCPUs (AMD EPYC).", "Together these used 2.9 vCPU-minutes."]}}